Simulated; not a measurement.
{"title": "Bi dissolved in Os", "series": ["Bi in elemental metals, on the host's site", "Guests in Os, on the host's site"], "method": "Plane-wave PAW DFT in our DFT code, in a neutral periodic cell of the ideal crystal, of fixed size, at 0 K, with no zero-point energy or spin–orbit coupling. The learned potential PET-OMat-S 1.0 proposed starting structures, and gives none of the values. r²SCAN relaxed them with quicker settings: a 3×3×2 k-mesh, a smearing of 0.2 eV, coarser grids, larger cores for a host's late metals, and plane waves that fade out around 390 eV. r²SCAN's energies are single points at those structures, on a 6×6×5 mesh (interpolated from a coarser one) with that cutoff at 570 eV and a search for lower electronic and magnetic states, and are extrapolated from a smearing of 0.1 eV to none. PBEsol, RPBE and optB86b-vdW gave single points on the coarse mesh, with spin only where r²SCAN has moments and with those structures stretched to each one's own lattice, and take r²SCAN's correction for the mesh.", "definitions": "A solution energy is that of putting one guest atom in the crystal, and is positive where that costs energy. The guest comes from rhombohedral Bi. A removed host atom joins the host. A relaxation volume is by how much the defect would swell the crystal at a fixed shape (which the bulk modulus also assumes), from the cell's pressure. The strain energy is roughly what that swelling would take off the solution energy, and hasn't been taken off. A route's highest saddle includes the making of any vacancy, and so is its activation energy in equilibrium, along its easiest direction. Routes and sites that aren't listed aren't compared, and may be lower.", "known_errors": "These solution energies haven't been checked against measurements. In metals, solutes' activation energies by vacancies were on average 6% off the measured ones, and their differences 74%. That misses our mark for the differences. In tests, a final mesh 1.6 times as dense moved 9 solution energies by 0.03 eV on average (0.9% of their size, and 0.06 eV at most). Cells of twice the size moved 15 solution energies by 0.05 eV on average (1.4% of their size, and 0.19 eV at most). VASP in our DFT code's place moved 9 solution energies by 0.01 eV on average (0.3% of their size, and 0.03 eV at most).", "host": {"name": "Os", "structure": "hexagonal close-packed", "space_group": "P6_3/mmc (194)", "r²SCAN lattice constants, Å": [2.738, 2.738, 4.318], "r²SCAN bulk modulus, GPa": 427, "supercell": "96 sites, at least 10.95 Å from their images"}, "sites": {"on the Os site": {"solution energy, eV": {"r²SCAN": 4.39, "PBEsol": 4.17, "RPBE": 4.29, "optB86b-vdW": 4.18}, "agreement": "r²SCAN, PBEsol, RPBE and optB86b-vdW put it from 4.17 to 4.39 eV, a spread of 5% of r²SCAN's value.", "in r²SCAN": {"guest's nearest atoms' distances, Å": {"Os": [2.77, 2.77, 2.77, 2.77, 2.77, 2.77, 2.82, 2.82, 2.82, 2.82, 2.82, 2.82]}, "guest's Bader charge, e": 0.64, "guest's Bader volume, Å³": 15.1, "guest's moment, μB": 0.0, "relaxation volume, Å³": 8.1, "those distances in the perfect crystal, Å": {"Os": [2.68, 2.68, 2.68, 2.68, 2.68, 2.68, 2.74, 2.74, 2.74, 2.74, 2.74, 2.74]}, "guest's distance from the site, Å": 0.0, "largest move of a host atom, Å": 0.09, "strain energy of the fixed cell, eV": 0.07, "atoms around the guest (x y z from it, Å)": "Os -1.41 -0.81 -2.24; Os 0.00 1.63 -2.24; Os 1.41 -0.81 2.24; Os 0.00 1.63 2.24; Os 1.41 -0.81 -2.24; Os -1.41 -0.81 2.24; Os 1.42 2.44 0.00; Os 1.40 -2.45 0.00; Os -1.40 -2.45 0.00; Os -2.82 0.01 0.00; Os 2.82 0.01 0.00; Os -1.42 2.44 0.00"}}}, "compared": {"each route's highest saddle over the guest on its lowest site, eV": {"by vacancies": {"r²SCAN": 5.53, "PBEsol": 5.77, "RPBE": 5.13, "optB86b-vdW": 5.46}}}, "run_times": ["r²SCAN relaxation of the perfect supercell, in our DFT code (96 atoms): 90 s on 16 vCPUs (AMD EPYC).", "r²SCAN single points at the full cutoff, on the fine mesh with a search for lower electronic states, and on the coarse mesh, in our DFT code (96 atoms): 1,762 s on 16 vCPUs (AMD EPYC).", "single points in PBEsol, RPBE, optB86b-vdW, in our DFT code (96 atoms): 238 s on 8 vCPUs (AMD EPYC).", "relaxations of a reference crystal or molecule in each functional, in our DFT code, 4 runs (2 to 6 atoms): 12 to 101 s each on 8 vCPUs (AMD EPYC, AMD EPYC 9755).", "a search for single sites' forms with the learned potential PET-OMat-S 1.0, which only proposes structures (96 atoms): 34 s on 4 vCPUs (AMD EPYC).", "r²SCAN relaxations of one site, in our DFT code (96 atoms): 202 s on 8 vCPUs (AMD EPYC 9755).", "r²SCAN single points at the full cutoff, on the fine mesh with a search for lower electronic states, and on the coarse mesh, in our DFT code (96 atoms): 41 s on one H100.", "single points in PBEsol, RPBE, optB86b-vdW, in our DFT code (96 atoms): 13 s on one H100."]}